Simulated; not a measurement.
{"material": "amorphous SiO₂/largely crystalline HfO₂ with an oxide layer of 75% Sc and 25% Ge", "family": "dipole layers between amorphous silica and largely crystalline hafnia", "design": {"dopant": "Ge", "codopant": "Sc", "share": 75}, "added_cations_1e14_per_cm2": {"Ge": 1.81, "Sc": 5.44}, "method": "Learned potentials made this structure. NEP89 quenched the two films, and PET-MAD relaxed them, and then, with every mass set to 25 u, melted the middle of the stack at 5000 K, held it at 3200 K for 4.5 ps, cooled it to 1400 K in 9 ps and then to 100 K, and relaxed it. r²SCAN at 500 eV (PAW, Γ point, dipole correction) then relaxed it for up to 12 steps, towards 0.12 eV/Å. Atoms tagged 0 stayed where the potentials put them, and those tagged 2 moved as one body. The undoped stacks' and crystalline oxides' values were calculated beforehand in the DFT code, with the same PAW files. A threshold shift is the vacuum step of a blank, which is the same stack with a layer of HfO₂, less this stack's.", "check_against_measurements": "This method missed its check: for six elements, differences between mean shifts were 0.32 V off, where 0.25 was allowed and predicting no change gives 0.44. That supports a large change's direction, and not its size. The other quantities are unchecked. No measured shift was compared for Ge. Measured with Sc alone, in other stacks: −0.05 V for a whole film of its oxide, with fixed charge taken out (Adachi et al., ECS Transactions 11(4), 157, 2007).", "limits": "There is no silicon channel, gate metal or fixed charge, and the layer was put at the interface by hand. The potentials have no explicit long-range electrostatics. PET-MAD's energies favour large dipoles more than r²SCAN's do, so it probably exaggerates differences between layers. The slab's free faces can set its gap. The melt's height is fixed by an assumed volume for each oxide, which the added thickness mostly repeats.", "note": "This is one small glass. Its step scatters from glass to glass by 0.6 to 1.2 V, depending on the layer, so only the mean of many is a prediction. A state's shares are as the DFT code divides it among the atoms, and another division would give other shares.", "zero_of_the_shifts": "The blank only adds HfO₂ to HfO₂, which should shift nothing, yet its vacuum step lies 0.26 ± 0.05 V from that of the stack with no layer, for an unknown cause. So the zero of these shifts is unsure by about that much, and those from the blank were mostly more negative than the measured ones. This layer's mean shift is negative from the blank and positive from the stack with no layer, so the calculation doesn't show which way it moves a threshold.", "threshold_shift_of_all_cells_V": {"mean": -0.05, "standard_error": 0.074, "cells": 128, "mean_from_the_stack_with_no_layer": 0.215}, "r2SCAN": {"vacuum_step_hafnia_less_silica_eV": -0.2, "slab_gap_eV": 3.798, "highest_filled_state_shares": {"O": 0.95, "Si": 0.0, "Hf": 0.03, "Sc": 0.02, "Ge": 0.0}, "lowest_empty_state_shares": {"O": 0.57, "Si": 0.1, "Hf": 0.09, "Sc": 0.12, "Ge": 0.11}, "threshold_shift_V": -1.393, "largest_force_left_eV_per_angstrom": 0.108, "dopants": {"Ge": {"effective_coordination_number": 4.36, "oxygen_bond_angstrom": 1.787, "share_of_its_oxygens_on_Si": 0.33, "share_of_its_oxygens_on_Hf": 0.33}, "Sc": {"effective_coordination_number": 4.67, "oxygen_bond_angstrom": 2.06, "share_of_its_oxygens_on_Si": 0.04, "share_of_its_oxygens_on_Hf": 0.83}}, "Si_O_Si_bridges": 45, "oxygens_on_one_Si": 6, "O_O_bonds": 0}, "structure_from_the_learned_potentials": {"cell_angstrom": [10.5, 10.5, 29.0], "elements": "O O O Si O O Si O O Si Si Si O O Si Si O Si O Si O Si Si Si O O Si O Si O O O Si Si O O Si O O Si O O Si O O O O O O O O O O Si O Si Si O O Si O O O O O O O O Si O O O O O O O Hf Hf Hf Hf Hf Hf O Hf O Hf O O O O Hf O Hf O O O Hf O O Hf O O O O O O Hf Hf O O O O Hf Hf O O O O O O O O O O Hf O O O O O Hf Hf Hf Hf O Hf O Hf O O O O O Hf O O O Sc Sc O O O O O O Ge Sc Sc Ge Sc O O O Sc O", "tags": "100100001000001110111101111100100010100001000010111100110001100001110101211222212111111212221122221122111111212121212111212221212211222212121221111111111111111111111", "positions_angstrom": [[0.682, 1.748, 12.569], [1.394, 6.51, 7.624], [8.62, 4.161, 5.367], [0.612, 6.249, 11.157], [8.257, 10.079, 8.907], [5.277, 7.773, 5.839], [3.845, 8.242, 6.407], [9.301, 0.424, 6.805], [5.118, 8.359, 10.352], [4.896, 7.31, 9.117], [1.675, 0.043, 8.993], [8.517, 4.153, 8.495], [9.757, 8.275, 7.538], [2.667, 0.768, 7.956], [8.422, 10.042, 10.508], [6.973, 2.205, 11.257], [5.68, 2.224, 12.216], [6.628, 7.547, 6.693], [4.397, 5.928, 9.766], [1.827, 2.15, 13.715], [4.053, 2.185, 10.153], [7.843, 7.734, 12.378], [4.367, 3.67, 6.41], [4.865, 8.258, 11.957], [9.874, 10.399, 11.064], [10.122, 4.974, 11.442], [8.533, 4.839, 11.349], [3.142, 2.064, 12.724], [2.022, 5.938, 6.242], [6.277, 7.185, 8.26], [8.108, 8.507, 10.99], [3.202, 4.806, 6.275], [3.911, 0.792, 6.945], [8.727, 9.536, 7.456], [6.521, 2.65, 9.749], [3.847, 7.892, 8.011], [0.74, 0.316, 11.775], [3.892, 2.138, 5.987], [4.679, 3.568, 7.999], [0.535, 7.675, 8.345], [0.061, 2.708, 6.536], [7.951, 3.407, 11.906], [7.195, 4.681, 6.037], [7.486, 8.92, 6.625], [1.434, 8.998, 8.589], [0.747, 5.16, 5.525], [8.848, 8.145, 13.554], [3.81, 9.864, 6.164], [0.145, 7.069, 9.826], [7.467, 0.689, 11.113], [6.316, 8.209, 12.798], [1.821, 3.58, 14.484], [7.202, 4.192, 7.575], [10.064, 4.243, 6.187], [7.785, 6.037, 12.244], [3.657, 5.664, 11.19], [5.148, 2.332, 8.928], [7.341, 6.294, 5.976], [0.371, 0.977, 8.792], [4.201, 2.661, 11.707], [1.903, 0.168, 10.613], [2.702, 7.331, 5.652], [9.688, 4.899, 7.638], [8.979, 2.593, 8.612], [5.714, 4.137, 5.559], [2.077, 5.622, 10.929], [4.182, 4.283, 11.803], [8.141, 4.978, 9.813], [9.943, 1.676, 7.66], [4.078, 6.861, 12.205], [5.21, 1.019, 7.941], [1.954, 0.961, 14.789], [9.977, 0.714, 23.633], [1.129, 3.487, 17.488], [4.879, 0.633, 17.713], [1.228, 3.108, 21.617], [2.98, 4.525, 22.098], [1.228, 1.862, 23.205], [8.233, 7.107, 23.208], [1.356, 3.11, 19.47], [6.48, 4.526, 22.098], [8.111, 2.731, 19.48], [5.957, 2.442, 19.325], [8.522, 5.775, 19.355], [0.892, 9.248, 17.761], [2.384, 4.429, 16.228], [7.836, 6.703, 17.77], [8.239, 8.356, 21.625], [10.262, 8.141, 15.519], [1.229, 5.635, 21.818], [9.98, 9.771, 22.111], [1.231, 8.357, 21.625], [9.906, 0.072, 18.322], [10.168, 1.909, 19.189], [9.983, 8.403, 23.587], [2.979, 8.405, 23.581], [8.229, 1.86, 23.203], [2.977, 3.157, 23.573], [5.959, 5.988, 15.108], [4.999, 7.127, 16.384], [9.978, 3.156, 23.578], [4.728, 0.387, 21.814], [8.626, 9.246, 17.437], [2.617, 7.386, 18.637], [6.024, 9.819, 19.854], [5.187, 8.591, 17.825], [4.38, 7.956, 19.469], [3.062, 9.856, 14.246], [4.731, 5.639, 21.81], [9.868, 4.326, 20.048], [6.476, 3.156, 23.569], [2.942, 4.44, 19.939], [2.977, 9.773, 22.107], [6.735, 9.944, 17.819], [2.984, 5.962, 23.626], [6.805, 4.701, 19.996], [8.231, 0.383, 21.819], [10.126, 9.713, 20.019], [9.36, 2.375, 15.643], [8.462, 4.069, 18.011], [2.978, 0.717, 23.629], [1.94, 8.192, 14.618], [1.227, 0.385, 21.82], [4.726, 3.113, 21.614], [6.478, 9.774, 22.106], [2.782, 1.771, 19.449], [6.48, 5.963, 23.625], [0.723, 5.701, 16.416], [8.235, 3.107, 21.617], [8.231, 5.636, 21.814], [8.443, 7.502, 16.101], [4.566, 0.977, 19.619], [4.727, 1.862, 23.199], [4.732, 7.109, 23.204], [9.98, 5.961, 23.63], [9.98, 4.522, 22.102], [7.684, 0.559, 13.797], [1.231, 7.108, 23.209], [6.868, 0.744, 16.21], [6.482, 8.405, 23.578], [3.136, 9.568, 20.013], [4.73, 8.361, 21.622], [6.476, 0.716, 23.627], [1.062, 8.25, 19.542], [7.977, 0.882, 18.663], [6.786, 8.542, 15.825], [4.085, 3.592, 17.043], [9.772, 4.172, 16.504], [5.096, 1.949, 16.228], [6.669, 3.041, 15.052], [4.341, 8.684, 15.252], [4.976, 6.197, 18.458], [0.557, 7.104, 12.499], [3.215, 6.266, 16.141], [4.616, 0.706, 14.776], [7.882, 1.71, 15.066], [1.548, 7.511, 16.532], [6.116, 9.906, 14.478], [0.296, 8.254, 13.803], [7.15, 4.83, 14.302], [4.165, 9.544, 12.577], [10.155, 6.934, 19.394], [1.025, 9.714, 12.951], [4.801, 4.314, 19.06], [8.682, 5.512, 15.3]]}, "structure_after_r2SCAN": {"cell_angstrom": [10.5, 10.5, 29.0], "elements": "O O O Si O O Si O O Si Si Si O O Si Si O Si O Si O Si Si Si O O Si O Si O O O Si Si O O Si O O Si O O Si O O O O O O O O O O Si O Si Si O O Si O O O O O O O O Si O O O O O O O Hf Hf Hf Hf Hf Hf O Hf O Hf O O O O Hf O Hf O O O Hf O O Hf O O O O O O Hf Hf O O O O Hf Hf O O O O O O O O O O Hf O O O O O Hf Hf Hf Hf O Hf O Hf O O O O O Hf O O O Sc Sc O O O O O O Ge Sc Sc Ge Sc O O O Sc O", "tags": "100100001000001110111101111100100010100001000010111100110001100001110101211222212111111212221122221122111111212121212111212221212211222212121221111111111111111111111", "positions_angstrom": [[0.688, 1.561, 12.578], [1.394, 6.51, 7.624], [8.62, 4.161, 5.367], [0.655, 6.144, 11.089], [8.257, 10.079, 8.907], [5.277, 7.773, 5.839], [3.845, 8.242, 6.407], [9.301, 0.424, 6.805], [5.125, 8.34, 10.343], [4.896, 7.31, 9.117], [1.675, 0.043, 8.993], [8.517, 4.153, 8.495], [9.757, 8.275, 7.538], [2.667, 0.768, 7.956], [8.423, 10.0, 10.504], [6.98, 2.179, 11.245], [5.697, 2.202, 12.213], [6.628, 7.547, 6.693], [4.45, 5.895, 9.734], [1.842, 1.944, 13.701], [4.062, 2.14, 10.144], [7.882, 7.678, 12.325], [4.367, 3.67, 6.41], [4.876, 8.178, 11.942], [9.899, 10.28, 11.018], [10.164, 4.853, 11.31], [8.57, 4.802, 11.315], [3.163, 1.964, 12.713], [2.022, 5.938, 6.242], [6.277, 7.185, 8.26], [8.065, 8.465, 10.927], [3.202, 4.806, 6.275], [3.911, 0.792, 6.945], [8.727, 9.536, 7.456], [6.523, 2.644, 9.744], [3.847, 7.892, 8.011], [0.756, 0.142, 11.775], [3.892, 2.138, 5.987], [4.679, 3.568, 7.999], [0.535, 7.675, 8.345], [0.061, 2.708, 6.536], [7.957, 3.387, 11.914], [7.195, 4.681, 6.037], [7.486, 8.92, 6.625], [1.434, 8.998, 8.589], [0.747, 5.16, 5.525], [8.934, 8.102, 13.44], [3.81, 9.864, 6.164], [0.153, 7.046, 9.817], [7.513, 0.688, 11.096], [6.337, 8.084, 12.756], [1.768, 3.348, 14.488], [7.202, 4.192, 7.575], [10.064, 4.243, 6.187], [7.876, 6.001, 12.196], [3.673, 5.596, 11.133], [5.148, 2.332, 8.928], [7.341, 6.294, 5.976], [0.371, 0.977, 8.792], [4.201, 2.598, 11.704], [1.917, 0.111, 10.603], [2.702, 7.331, 5.652], [9.688, 4.899, 7.638], [8.979, 2.593, 8.612], [5.714, 4.137, 5.559], [2.112, 5.541, 10.778], [4.161, 4.219, 11.78], [8.106, 4.961, 9.803], [9.943, 1.676, 7.66], [4.071, 6.786, 12.161], [5.21, 1.019, 7.941], [2.029, 0.749, 14.746], [10.118, 0.022, 23.524], [1.336, 2.94, 17.401], [4.977, 0.06, 17.655], [1.369, 2.416, 21.508], [3.122, 3.833, 21.989], [1.369, 1.17, 23.095], [8.375, 6.415, 23.099], [1.514, 2.491, 19.354], [6.621, 3.834, 21.988], [8.307, 2.169, 19.346], [6.047, 1.919, 19.06], [8.711, 5.187, 19.274], [1.005, 8.675, 17.646], [2.549, 4.04, 16.209], [8.017, 6.141, 17.702], [8.38, 7.664, 21.516], [10.284, 7.418, 15.375], [1.371, 4.943, 21.708], [10.122, 9.079, 22.002], [1.373, 7.665, 21.515], [10.013, -0.549, 18.244], [10.314, 1.313, 19.023], [10.125, 7.711, 23.478], [3.12, 7.713, 23.472], [8.37, 1.168, 23.094], [3.119, 2.465, 23.464], [6.535, 5.847, 15.114], [5.112, 6.796, 16.161], [10.12, 2.464, 23.469], [4.87, -0.305, 21.705], [8.736, 8.669, 17.339], [2.75, 6.804, 18.436], [6.109, 9.175, 19.739], [5.226, 8.101, 17.659], [4.527, 7.392, 19.328], [3.152, 9.658, 14.238], [4.872, 4.947, 21.7], [10.005, 3.67, 19.938], [6.618, 2.464, 23.459], [3.097, 3.804, 19.831], [3.119, 9.081, 21.998], [6.86, 9.409, 17.73], [3.125, 5.27, 23.517], [6.982, 4.067, 19.884], [8.373, -0.309, 21.709], [10.268, 9.074, 19.919], [9.57, 1.834, 15.551], [8.666, 3.519, 17.878], [3.12, 0.025, 23.52], [1.944, 8.095, 14.665], [1.368, -0.307, 21.71], [4.868, 2.421, 21.505], [6.62, 9.082, 21.997], [2.903, 1.114, 19.358], [6.622, 5.271, 23.516], [0.915, 5.221, 16.505], [8.376, 2.415, 21.507], [8.373, 4.944, 21.705], [8.419, 6.912, 15.993], [4.724, 0.449, 19.56], [4.869, 1.17, 23.089], [4.874, 6.417, 23.095], [10.121, 5.269, 23.521], [10.122, 3.83, 21.993], [7.715, 0.262, 13.713], [1.372, 6.416, 23.1], [7.043, 0.346, 16.208], [6.623, 7.713, 23.469], [3.202, 8.89, 19.923], [4.872, 7.669, 21.513], [6.618, 0.024, 23.518], [1.246, 7.657, 19.436], [8.099, 0.282, 18.656], [6.879, 8.225, 15.81], [4.255, 3.2, 16.999], [10.023, 3.626, 16.41], [5.294, 1.55, 16.376], [6.85, 2.678, 15.11], [4.485, 8.308, 14.99], [5.148, 5.693, 18.36], [0.657, 6.885, 12.489], [3.378, 5.861, 15.865], [4.715, 0.409, 14.85], [8.024, 1.309, 15.041], [1.647, 7.057, 16.431], [6.214, 9.608, 14.504], [0.335, 8.024, 13.784], [7.383, 4.373, 14.254], [4.144, 9.463, 12.507], [10.346, 6.306, 19.347], [1.045, 9.495, 12.89], [4.976, 3.817, 18.96], [8.955, 4.92, 15.163]]}, "run_times": ["melt and quench of 2 cells with the learned potential PET-MAD, 64 runs (165 atoms): 1,991 to 5,880 s each on 4 vCPUs (AMD EPYC, Intel Xeon).", "r²SCAN relaxation, 128 runs (165 atoms): 129 to 1,307 s each on 16 vCPUs (AMD EPYC, Intel Xeon).", "HSE06 single point, 4 runs (165 atoms): 437 to 1,139 s each on 16 vCPUs (AMD EPYC, Intel Xeon)."]}